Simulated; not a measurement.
{"formula": "AuVTe4", "space_group": "P2_1/c", "property": "orbital make-up of the electronic states", "method": {"name": "r²SCAN+rVV10, with Löwdin's projections of the states", "program": "our DFT code", "known_error": "In our tests on 61 crystals, our DFT code and VASP agreed within 0.05 eV on a centre and 1 point on a share nine times in ten, but another choice of orbitals often changes a share by 10 to 60% of itself, and typically moves a centre by 0.1 eV, or by 0.3 for an early metal's d and 0.7 for a metal's p."}, "notes": ["Our DFT code projects the states on free atoms' orbitals, made orthogonal by Löwdin's method, and our own script averages over energy, so counts and shares are approximate.", "A shell's centre is the mean energy of the middle 80% of its filled states, over all its element's atoms, and its marks are the means around their 10% and 90% points. Its count includes its share of the bonds, so a formally empty shell has one too.", "Energies are from the Fermi level, and states are counted down to −12 eV, or −17 for V 3d, Te 5s and Te 5p. A shell may have gaps between its marks, so its centre is a mean and needn't be a level. Weight in a distant band can pull a mark far out, and the centre too.", "Densities of states are of both spins, and are converged to about 5%, except beside narrow peaks and in dips. Those at the Fermi level are averaged over about 0.1 eV, so beside a steep edge they take in its tail.", "The rest of the states lies in shells that aren't named, such as most elements' outer s, or in no orbital, as between the atoms. Most metals' empty p shells aren't projected on, so their neighbours' counts and shares take in part of that weight.", "These states are calculated without spin–orbit coupling, which would split Au 5d and Te 5p.", "The remaining notes are on the crystal's structure and ground state.", "r²SCAN+rVV10 can give a metal moments that are too large, or that the real one lacks, and can choose the wrong order."], "caution": "The crystal's structure or ground state is in some doubt; see the notes after the results.", "values": {"filled_shells": {"Au 5d": {"electrons_per_atom": 9.7, "centre_eV": -4.47, "lower_mark_eV": -5.6, "upper_mark_eV": -2.6}, "V 3d": {"electrons_per_atom": 3.9, "centre_eV": -1.58, "lower_mark_eV": -4.0, "upper_mark_eV": -0.6}, "Te 5s": {"electrons_per_atom": 1.9, "centre_eV": -11.84, "lower_mark_eV": -13.2, "upper_mark_eV": -8.1}, "Te 5p": {"electrons_per_atom": 4.3, "centre_eV": -3.56, "lower_mark_eV": -6.1, "upper_mark_eV": -1.1}}, "states_at_the_fermi_level_per_eV_per_atom": 0.34, "mean_states_per_eV_per_atom_in_ranges_from_the_fermi_level": {"−1.5 to 0 eV": 0.63, "−0.3 to 0 eV": 0.36, "0 to 0.3 eV": 0.4, "0 to 1.5 eV": 0.46}, "shares_at_the_fermi_level_percent": {"Te 5p": 51, "V 3d": 30, "Au 5d": 12, "Te 5s": 3, "the rest": 4}, "states_at_the_fermi_level_per_eV_per_atom_of_its_element": {"Au 5d": 0.24, "V 3d": 0.61, "Te 5s": 0.015, "Te 5p": 0.26}}, "structure": {"cell": {"a": 6.746, "b": 6.816, "c": 6.79, "beta": 90.56}, "sites": [["Au", "2a", 0, 0, 0], ["V", "2d", 0.5, 0, 0.5], ["Te", "4e", 0.1306, 0.1113, 0.6135], ["Te", "4e", 0.3924, 0.6291, 0.6252]], "relaxed_in": "r²SCAN+rVV10", "starting_structure": "a calculated one from the Alexandria database"}, "ground_state": {"method": "r²SCAN+rVV10", "program": "our DFT code", "energy_above_hull_meV_per_atom": 52, "magnetic_order": "ferromagnetic"}, "notes_on_the_results": {"notes": ["Within 1.5 eV of the Fermi level the density of states, per eV and atom and averaged over about 0.1 eV, is highest (1.01) at −0.85 eV. It stays above half of that from −1.48 to −0.38 eV. Within 1.5 eV of the Fermi level it is lowest (0.22) at +0.80 eV.", "The remaining notes are on the crystal's structure and ground state.", "Another structure of this formula, one built by analogy with a form of AuCrTe₄, in space group P2/m, lies 17 meV per atom below the crystal."]}, "run_times": {"this_property": ["Our DFT code, r²SCAN+rVV10 single point with density of states (12 atoms, 180 k-points, 10×10×10 k-mesh for the density of states, spin-polarised): 6.1 min on 16 vCPUs (Intel Xeon)."]}}